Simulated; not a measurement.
{"formula": "Y2ZnSn", "space_group": "P2_1/m", "property": "magnetic ground state among collinear orders", "method": {"name": "r²SCAN", "program": "dft", "known_error": "On metals with no moment on V to Ni or in an f shell in our tests, it told rightly whether a magnet has a net moment or is an antiferromagnet in 4 of 7, gave moments to 7 of 18 that have no magnetic order, and made weak magnets' moments several times too large. Its competing phases and elements may have used any of our builds. Put on one zero, their energies agreed within 0.13 meV per atom in nine of ten, but about one magnetic run in fifty ended in another state."}, "notes": ["The moments are spins alone, and a site's is that within a sphere whose radius is about 0.4 of its atom's shortest bond.", "A label such as Y1 counts that element's sites, in the structure's order.", "The values with spin–orbit coupling rest on a further run, with no atom moved and the spins started along c. All the others leave it out.", "The polarisation is averaged over about 0.1 eV."], "caution": "Some of these results are doubtful; see the notes after them.", "structure": {"cell": {"a": 6.01, "b": 4.24, "c": 8.574, "beta": 109.29}, "sites": [["Y", "2e", 0.2003, 0.25, 0.4233], ["Y", "2e", 0.7253, 0.25, 0.9356], ["Zn", "2e", 0.1333, 0.25, 0.7892], ["Sn", "2e", 0.6316, 0.25, 0.2876]], "relaxed_in": "r²SCAN", "starting_structure": "a calculated one from the Alexandria database"}, "values": {"magnetic_order": "ferromagnetic", "kind_of_order_is_decided_in_this_method": false, "net_moment_μB_per_formula_unit": 0.62, "magnetisation_T": 0.07, "site_moments_μB": {"Y1": 0.11, "Y2": 0.13}, "spin_polarisation_at_fermi_level_percent": 20, "with_spin_orbit": {"net_spin_moment_μB_per_formula_unit": 0.56}, "without_it_on_the_same_k_points": {"net_spin_moment_μB_per_formula_unit": 0.56}, "list_of_orders": [{"order": "parallel spins", "energy_meV_per_magnetic_atom": 0}, {"order": "no moments", "energy_meV_per_magnetic_atom": 15.0}]}, "ground_state": {"method": "r²SCAN", "program": "dft", "energy_above_hull_meV_per_atom": 66}, "notes_on_the_results": {"notes": ["By their coarse meshes of k-points, the list's energies can be several meV off.", "The magnetic order is undecided, since a rougher run with opposed spins, which are slight within the atomic spheres, ended near or below parallel spins and wasn't followed up. The values are for the lowest of the other states. DFT often gives a metal weak moments that the real one lacks, so this one's may not be real.", "No state is clearly lower than this one, of those found from seven collinear starts. The list's distances and energies, per Y, are from rougher runs with fewer k-points, on the structure relaxed from parallel spins. With the two compared states relaxed and with the full k-points, the best other state lies 11.9 meV per Y higher. One rougher run, whose opposed spins are slight within the atomic spheres, ended 2.1 meV per Y above parallel spins, and isn't counted among the other states. So parallel spins may lead by less or not at all."]}}